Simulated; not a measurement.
{"material": "amorphous SiO₂/largely crystalline HfO₂ with an oxide layer of 75% Rb and 25% U", "family": "dipole layers between amorphous silica and largely crystalline hafnia", "design": {"dopant": "Rb", "codopant": "U", "share": 25}, "added_cations_1e14_per_cm2": {"Rb": 5.44, "U": 1.81}, "method": "Learned potentials made this structure. NEP89 quenched the two films, and PET-MAD relaxed them, and then, with every mass set to 25 u, melted the middle of the stack at 5000 K, held it at 3200 K for 4.5 ps, cooled it to 1400 K in 9 ps and then to 100 K, and relaxed it. r²SCAN at 500 eV (PAW, Γ point, dipole correction) then relaxed it for up to 12 steps, towards 0.12 eV/Å. Atoms tagged 0 stayed where the potentials put them, and those tagged 2 moved as one body. The undoped stacks' and crystalline oxides' values were calculated beforehand in the DFT code, with the same PAW files. A threshold shift is the vacuum step of a blank, which is the same stack with a layer of HfO₂, less this stack's.", "check_against_measurements": "This method missed its check: for six elements, differences between mean shifts were 0.32 V off, where 0.25 was allowed and predicting no change gives 0.44. That supports a large change's direction, and not its size. The other quantities are unchecked. No measured shift was compared for Rb. No measured shift was compared for U.", "limits": "There is no silicon channel, gate metal or fixed charge, and the layer was put at the interface by hand. The potentials have no explicit long-range electrostatics. PET-MAD's energies favour large dipoles more than r²SCAN's do, so it probably exaggerates differences between layers. The slab's free faces can set its gap. The melt's height is fixed by an assumed volume for each oxide, which the added thickness mostly repeats.", "note": "This is one small glass. Its step scatters from glass to glass by 0.6 to 1.2 V, depending on the layer, so only the mean of many is a prediction. A state's shares are as the DFT code divides it among the atoms, and another division would give other shares.", "zero_of_the_shifts": "The blank only adds HfO₂ to HfO₂, which should shift nothing, yet its vacuum step lies 0.26 ± 0.05 V from that of the stack with no layer, for an unknown cause. So the zero of these shifts is unsure by about that much, and those from the blank were mostly more negative than the measured ones.", "threshold_shift_of_all_cells_V": {"mean": -1.321, "standard_error": 0.109, "cells": 113, "mean_from_the_stack_with_no_layer": -1.048}, "r2SCAN": {"vacuum_step_hafnia_less_silica_eV": -1.052, "slab_gap_eV": 1.428, "highest_filled_state_shares": {"Si": 0.06, "O": 0.93, "Hf": 0.0, "Rb": 0.01, "U": 0.0}, "lowest_empty_state_shares": {"Si": 0.0, "O": 0.14, "Hf": 0.01, "Rb": 0.0, "U": 0.84}, "threshold_shift_V": -1.04, "largest_force_left_eV_per_angstrom": 0.081, "dopants": {"Rb": {"effective_coordination_number": 5.53, "oxygen_bond_angstrom": 2.901, "share_of_its_oxygens_on_Si": 0.52, "share_of_its_oxygens_on_Hf": 0.56}, "U": {"effective_coordination_number": 5.14, "oxygen_bond_angstrom": 2.061, "share_of_its_oxygens_on_Si": 0.0, "share_of_its_oxygens_on_Hf": 0.83}}, "Si_O_Si_bridges": 44, "oxygens_on_one_Si": 8, "O_O_bonds": 0}, "structure_from_the_learned_potentials": {"cell_angstrom": [10.5, 10.5, 30.0], "elements": "Si O Si Si Si O O O O Si O O Si O O O O O Si O O Si O O Si Si O Si O Si O O O O Si O O Si O Si O O O Si Si O Si Si Si O Si O O O Si O O O O O O O O Si O O O O O Si O O O Hf Hf Hf Hf Hf Hf O Hf O Hf O O O O O Hf Hf O O O O Hf O O O Hf O O O O O Hf O O O O Hf Hf Hf Hf O O O O O O O O Hf O Hf O O O Hf O O O O Hf O O O O Hf O Hf O O Hf O O Rb O O O O Rb O O O Rb U Rb Rb Rb O U", "tags": "11110110001110111110001100100110001001000111100100111100011001000011011112122121111121212221122221111212121121221211221111211221112211222222122211111111111111111", "positions_angstrom": [[8.75, 8.634, 12.136], [9.153, 10.201, 12.25], [5.968, 7.736, 11.776], [2.328, 7.361, 9.643], [8.864, 7.868, 6.503], [10.263, 2.037, 11.936], [1.69, 6.122, 10.496], [5.533, 2.681, 6.84], [7.373, 4.471, 6.2], [2.384, 2.802, 9.056], [2.739, 10.152, 12.792], [9.266, 3.946, 10.487], [5.055, 4.922, 11.849], [10.433, 10.126, 8.731], [4.464, 10.075, 10.567], [8.766, 1.135, 9.972], [8.888, 8.205, 10.556], [3.278, 1.767, 9.883], [7.833, 7.482, 9.55], [9.747, 3.645, 5.551], [7.304, 3.575, 8.644], [9.928, 2.061, 5.931], [5.952, 6.189, 12.352], [9.584, 7.717, 13.134], [4.35, 5.27, 8.96], [6.373, 3.944, 7.351], [2.439, 8.582, 10.651], [0.784, 9.171, 7.719], [3.167, 4.187, 8.841], [1.96, 5.604, 12.013], [0.898, 4.34, 12.136], [6.188, 0.344, 5.822], [8.029, 0.079, 7.667], [1.421, 7.861, 8.404], [0.146, 3.361, 11.094], [2.064, 2.247, 7.592], [4.922, 0.519, 8.174], [6.039, 2.01, 12.146], [10.311, 8.581, 6.582], [8.949, 4.845, 6.333], [3.718, 6.763, 9.04], [9.391, 8.232, 17.389], [7.166, 8.502, 12.556], [8.514, 4.521, 9.181], [4.661, 0.915, 9.75], [1.906, 10.106, 7.036], [2.13, 1.106, 6.459], [8.932, 1.151, 11.588], [5.07, 1.144, 6.674], [5.334, 5.141, 7.692], [3.452, 9.383, 11.652], [4.526, 8.247, 12.244], [5.789, 1.79, 10.519], [7.925, 5.89, 9.758], [7.746, 10.481, 6.061], [3.649, 1.097, 5.876], [9.071, 6.394, 5.828], [5.208, 4.908, 10.257], [5.781, 3.636, 12.466], [9.815, 1.931, 7.56], [0.899, 1.515, 5.46], [5.235, 1.179, 13.178], [9.45, 4.824, 7.89], [9.256, 0.728, 8.499], [8.181, 7.773, 7.988], [7.981, 8.925, 5.621], [3.473, 4.987, 12.232], [7.692, 1.909, 12.278], [8.751, 1.072, 5.344], [0.501, 8.335, 17.231], [6.354, 7.821, 10.175], [1.017, 3.022, 9.82], [3.774, 6.278, 19.036], [7.056, 9.164, 24.227], [5.358, 7.679, 19.506], [8.806, 6.58, 23.128], [5.304, 1.328, 23.125], [3.711, 4.978, 20.567], [5.304, 6.577, 23.129], [9.437, 5.478, 18.518], [7.075, 4.936, 20.517], [7.196, 1.045, 18.997], [8.908, 2.444, 19.402], [9.342, 5.881, 15.422], [1.803, 10.458, 24.596], [7.09, 3.526, 19.009], [0.059, 5.171, 22.649], [5.328, 6.343, 21.061], [0.055, 9.166, 24.228], [1.804, 6.578, 23.132], [0.052, 10.42, 22.644], [1.839, 1.075, 20.882], [1.887, 5.961, 20.884], [3.553, 10.415, 22.641], [0.055, 3.914, 24.23], [7.056, 2.441, 22.838], [1.802, 2.764, 24.653], [5.374, 9.138, 20.907], [8.643, 7.434, 19.059], [0.736, 8.639, 15.641], [8.576, 6.385, 20.998], [8.806, 8.015, 24.655], [6.828, 6.267, 18.938], [5.304, 10.456, 24.598], [7.204, 10.169, 20.472], [0.056, 7.696, 22.838], [8.785, 3.862, 20.845], [0.48, 3.523, 19.624], [8.803, 10.457, 24.602], [3.565, 10.198, 20.503], [8.806, 1.328, 23.127], [3.555, 9.164, 24.226], [0.192, 10.139, 20.422], [1.805, 8.018, 24.656], [5.361, 3.806, 20.766], [3.735, 8.788, 18.981], [7.057, 10.414, 22.642], [3.554, 7.69, 22.84], [6.95, 8.772, 18.922], [0.094, 7.27, 19.824], [3.574, 0.964, 18.855], [1.748, 2.156, 18.897], [0.054, 2.448, 22.835], [0.309, 6.992, 14.564], [8.937, 9.11, 20.38], [7.056, 7.691, 22.839], [8.802, 5.206, 24.599], [2.058, 7.548, 19.358], [8.84, 1.066, 21.01], [1.915, 9.01, 20.85], [5.305, 2.764, 24.652], [3.551, 5.163, 22.646], [10.337, 5.279, 20.403], [5.285, 1.164, 20.879], [7.052, 5.165, 22.644], [3.554, 2.441, 22.838], [5.303, 5.206, 24.602], [3.554, 3.913, 24.229], [8.806, 2.765, 24.655], [1.802, 1.33, 23.124], [1.046, 9.309, 18.431], [5.305, 8.015, 24.652], [7.055, 3.912, 24.227], [1.805, 5.207, 24.609], [10.054, 3.188, 14.923], [9.425, 0.566, 15.909], [1.675, 6.676, 13.137], [1.425, 7.001, 17.507], [5.185, 2.779, 17.297], [1.277, 5.303, 15.412], [3.523, 4.962, 16.657], [1.51, 2.86, 17.051], [10.446, 1.054, 18.963], [9.139, 2.962, 17.38], [4.511, 9.817, 14.837], [5.322, 2.277, 19.089], [7.039, 4.825, 16.624], [8.357, 4.741, 13.082], [2.361, 2.111, 13.619], [3.277, 3.493, 19.321], [10.411, 4.259, 16.465]]}, "structure_after_r2SCAN": {"cell_angstrom": [10.5, 10.5, 30.0], "elements": "Si O Si Si Si O O O O Si O O Si O O O O O Si O O Si O O Si Si O Si O Si O O O O Si O O Si O Si O O O Si Si O Si Si Si O Si O O O Si O O O O O O O O Si O O O O O Si O O O Hf Hf Hf Hf Hf Hf O Hf O Hf O O O O O Hf Hf O O O O Hf O O O Hf O O O O O Hf O O O O Hf Hf Hf Hf O O O O O O O O Hf O Hf O O O Hf O O O O Hf O O O O Hf O Hf O O Hf O O Rb O O O O Rb O O O Rb U Rb Rb Rb O U", "tags": "11110110001110111110001100100110001001000111100100111100011001000011011112122121111121212221122221111212121121221211221111211221112211222222122211111111111111111", "positions_angstrom": [[8.765, 8.622, 12.133], [9.127, 10.197, 12.237], [5.969, 7.714, 11.78], [2.308, 7.317, 9.63], [8.864, 7.868, 6.503], [10.243, 2.03, 11.945], [1.658, 6.038, 10.409], [5.533, 2.681, 6.84], [7.373, 4.471, 6.2], [2.384, 2.802, 9.056], [2.692, 10.146, 12.746], [9.264, 3.946, 10.487], [5.053, 4.882, 11.823], [10.433, 10.126, 8.731], [4.37, 10.013, 10.494], [8.76, 1.142, 9.969], [8.894, 8.192, 10.554], [3.286, 1.78, 9.89], [7.831, 7.479, 9.55], [9.747, 3.645, 5.551], [7.304, 3.575, 8.644], [9.928, 2.061, 5.931], [5.924, 6.158, 12.348], [9.645, 7.758, 13.134], [4.35, 5.27, 8.96], [6.373, 3.944, 7.351], [2.402, 8.473, 10.706], [0.784, 9.171, 7.719], [3.167, 4.187, 8.841], [1.955, 5.567, 11.935], [0.892, 4.322, 12.124], [6.188, 0.344, 5.822], [8.029, 0.079, 7.667], [1.421, 7.861, 8.404], [0.135, 3.339, 11.087], [2.064, 2.247, 7.592], [4.922, 0.519, 8.174], [6.028, 1.961, 12.182], [10.311, 8.581, 6.582], [8.949, 4.845, 6.333], [3.718, 6.763, 9.04], [9.802, 8.474, 17.304], [7.193, 8.429, 12.568], [8.512, 4.523, 9.181], [4.635, 0.88, 9.75], [1.906, 10.106, 7.036], [2.13, 1.106, 6.459], [8.914, 1.147, 11.586], [5.07, 1.144, 6.674], [5.334, 5.141, 7.692], [3.418, 9.34, 11.638], [4.543, 8.265, 12.25], [5.776, 1.695, 10.564], [7.921, 5.89, 9.76], [7.746, 10.481, 6.061], [3.649, 1.097, 5.876], [9.071, 6.394, 5.828], [5.23, 4.883, 10.237], [5.739, 3.59, 12.467], [9.815, 1.931, 7.56], [0.899, 1.515, 5.46], [5.272, 1.118, 13.242], [9.45, 4.824, 7.89], [9.256, 0.728, 8.499], [8.181, 7.773, 7.988], [7.981, 8.925, 5.621], [3.459, 4.94, 12.158], [7.683, 1.909, 12.285], [8.751, 1.072, 5.344], [0.916, 8.574, 17.123], [6.351, 7.818, 10.179], [1.014, 2.988, 9.825], [4.218, 6.615, 18.984], [7.489, 9.504, 24.203], [5.786, 8.026, 19.483], [9.239, 6.92, 23.104], [5.736, 1.669, 23.101], [4.132, 5.341, 20.539], [5.737, 6.918, 23.105], [9.801, 5.779, 18.521], [7.517, 5.277, 20.512], [7.608, 1.371, 18.967], [9.349, 2.782, 19.403], [9.624, 5.978, 15.396], [2.236, 10.799, 24.572], [7.521, 3.847, 19.024], [0.492, 5.512, 22.624], [5.75, 6.681, 21.033], [0.488, 9.507, 24.203], [2.237, 6.919, 23.108], [0.484, 10.761, 22.619], [2.272, 1.413, 20.865], [2.314, 6.297, 20.832], [3.985, 10.756, 22.617], [0.488, 4.255, 24.205], [7.488, 2.782, 22.813], [2.235, 3.105, 24.629], [5.799, 9.47, 20.885], [9.067, 7.757, 19.025], [1.099, 8.782, 15.504], [9.015, 6.727, 20.972], [9.239, 8.356, 24.63], [7.246, 6.606, 18.935], [5.737, 10.797, 24.574], [7.627, 10.505, 20.444], [0.488, 8.037, 22.813], [9.228, 4.196, 20.846], [0.874, 3.853, 19.532], [9.235, 10.798, 24.578], [3.984, 10.53, 20.486], [9.239, 1.669, 23.103], [3.988, 9.505, 24.202], [0.601, 10.473, 20.432], [2.237, 8.359, 24.632], [5.78, 4.144, 20.732], [4.161, 9.133, 18.958], [7.489, 10.755, 22.618], [3.987, 8.031, 22.816], [7.378, 9.116, 18.886], [0.518, 7.593, 19.762], [4.012, 1.305, 18.845], [2.179, 2.47, 18.878], [0.487, 2.789, 22.81], [0.497, 7.135, 14.5], [9.364, 9.44, 20.343], [7.488, 8.031, 22.814], [9.234, 5.547, 24.575], [2.479, 7.881, 19.27], [9.258, 1.395, 20.986], [2.316, 9.35, 20.768], [5.738, 3.105, 24.628], [3.984, 5.504, 22.622], [10.768, 5.612, 20.372], [5.721, 1.487, 20.859], [7.485, 5.506, 22.62], [3.986, 2.782, 22.814], [5.735, 5.546, 24.577], [3.986, 4.253, 24.205], [9.239, 3.106, 24.631], [2.235, 1.671, 23.1], [1.481, 9.598, 18.267], [5.738, 8.356, 24.628], [7.488, 4.253, 24.203], [2.237, 5.548, 24.584], [10.395, 3.323, 14.948], [9.471, 0.727, 16.058], [1.715, 6.704, 12.998], [1.854, 7.259, 17.452], [5.593, 3.156, 17.32], [1.582, 5.53, 15.381], [3.867, 5.239, 16.608], [1.939, 3.115, 17.018], [10.883, 1.361, 18.961], [9.487, 3.201, 17.362], [4.229, 9.777, 14.89], [5.747, 2.633, 19.102], [7.377, 5.189, 16.676], [8.427, 4.699, 13.171], [2.418, 2.149, 13.595], [3.675, 3.829, 19.328], [10.784, 4.44, 16.452]]}, "run_times": ["melt and quench of 2 cells with the learned potential PET-MAD, 64 runs (161 atoms): 2,244 to 7,553 s each on 4 vCPUs (AMD EPYC, Intel Xeon).", "r²SCAN relaxation, 122 runs (161 atoms): 326 to 2,683 s each on 16 vCPUs (AMD EPYC, Intel Xeon).", "HSE06 single point, 2 runs (161 atoms): 611 to 837 s each on 16 vCPUs (AMD EPYC)."]}